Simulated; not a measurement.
{"formula": "U2H2IBr3", "space_group": "P3m1", "property": "relaxed structure and formation energy", "method": {"name": "r²SCAN+rVV10", "program": "dft", "known_error": "On compounds of Pa to Cm in our tests, with or without rVV10, it missed over 50 measured formation enthalpies by 0.07 to 0.08 eV per atom and 147 volumes by 2.2% on average. Its competing phases and elements may have used any of our builds. Put on one zero, their energies agreed within 0.13 meV per atom in nine of ten, but about one magnetic run in fifty ended in another state."}, "notes": ["A learned potential took the relaxation's first steps, and DFT finished it. No distortion of lower symmetry was looked for, except any that an order of spins or orbitals brings, so the crystal may be unstable against one.", "The hull is built from a list of measured and predicted phases of these elements, in the same method. Most of those were relaxed by a learned potential and then loosely by DFT, which in a few left the potential's cell as it was.", "In our tests the cohesive energies of Th to Cm missed by up to 1 eV per atom.", "The formation energy leaves out zero-point energy, which matters with so much hydrogen.", "A label such as U1 counts that element's sites, in the structure's order.", "Our list of phases has no other structure of this formula, so none was compared.", "A partly filled 5f shell has several states in r²SCAN, and a calculation can end in one that is up to 0.1 eV per atom above the lowest, with another gap and another ranking of the magnetic orders.", "The moments on uranium are the spins alone, without the orbital moment, which opposes the spin and is usually as large or larger. The real moments on uranium, and their order, may be quite different, or they may vanish.", "Uranium has no stable isotope, so this crystal is radioactive.", "r²SCAN+rVV10 can choose the wrong magnetic order, or give one to a crystal that really has none."], "caution": "Some of these results are doubtful; see the notes after them.", "structure": {"cell": {"a": 4.012, "c": 14.385}, "sites": [["U", "1a", 0, 0, 0], ["U", "1a", 0, 0, 0.4835], ["H", "1b", "1/3", "2/3", 0.4837], ["H", "1c", "2/3", "1/3", 0.9979], ["I", "1b", "1/3", "2/3", 0.8464], ["Br", "1b", "1/3", "2/3", 0.1346], ["Br", "1c", "2/3", "1/3", 0.3484], ["Br", "1c", "2/3", "1/3", 0.6189]], "relaxed_in": "r²SCAN+rVV10", "before_relaxation": {"source": "a calculated one from the Open Quantum Materials Database", "space_group": "P3m1", "cell": {"a": 3.847, "c": 15.226}, "sites": [["U", "1a", 0, 0, 0], ["U", "1a", 0, 0, 0.4918], ["H", "1b", "1/3", "2/3", 0.4923], ["H", "1c", "2/3", "1/3", 0.9977], ["I", "1b", "1/3", "2/3", 0.8537], ["Br", "1b", "1/3", "2/3", 0.131], ["Br", "1c", "2/3", "1/3", 0.3608], ["Br", "1c", "2/3", "1/3", 0.623]]}}, "values": {"formation_energy_eV_per_atom": -1.284, "energy_above_hull_meV_per_atom": 0, "cohesive_energy_eV_per_atom": 4.11, "band_gap_eV": 1.09, "gap_is_direct": false, "least_direct_gap_eV": 1.15, "density_g_per_cm3": 6.99, "volume_Å3_per_atom": 25.07, "magnetic_order": "antiferromagnetic", "kind_of_order_is_decided_in_this_method": true, "net_moment_μB_per_formula_unit": 0.0, "dimensions_of_bonding": 2, "is_polar": true, "nearest_neighbours_Å": {"U–H": 2.32, "U–Br": 3.02, "H–I": 3.18}, "neighbours": {"U1": "3 H at 2.32 Å, 3 Br at 3.02 Å and 3 I at 3.20 Å", "U2": "3 H at 2.32 Å and 6 Br (3 at 3.02 and 3 at 3.03 Å)", "H1 and H2": "3 U at 2.32 Å", "I": "3 H at 3.18 Å and 3 U at 3.20 Å", "Br1, Br2 and Br3": "3 U at 3.02 to 3.03 Å"}, "lowest_mixture_of_other_formulas": [{"formula": "UHBr2", "space_group": "P6_3/mmc", "share_of_atoms": 0.75, "formation_energy_eV_per_atom": -1.366, "structure_is_from": "OQMD"}, {"formula": "UHI2", "space_group": "P6_3/mmc", "share_of_atoms": 0.25, "formation_energy_eV_per_atom": -1.039, "structure_is_from": "OQMD"}], "energy_above_that_mixture_meV_per_atom": 0}, "notes_on_the_results": {"notes": ["Through its 3 H, 3 I and 3 Br, U1 shares faces with 6 U. Through its 3 H and 6 Br, U2 shares faces with 6 U.", "The strongest bonds, judged by their lengths, form layers, and the shortest contact between those is Br–Br at 3.85 Å.", "The formation energy is relative to α-U, H₂ molecules, solid I₂ and solid Br₂.", "In its magnetic order, a distortion shifts atoms by up to 0.02 Å, which is averaged out in the structure that is given.", "Its gap is called direct or indirect in the zone of the magnetic cell, which is twice as large as the crystal's primitive cell and folds its bands. r²SCAN puts the filled 5f levels of uranium too high and the empty ones too low, so the real gap may be much wider than r²SCAN's, as it was by 1.5 to 2 eV in our tests of three dioxides. Spin–orbit coupling, which is left out, splits the 5f bands of uranium, and may change the band gap markedly.", "Its bands and formation energy have no values with spin–orbit coupling, since the further runs for that didn't find the crystal's gap again, even without the coupling. In r²SCAN+rVV10 their gaps are 0.80 eV with it and 0.90 eV without it, on their own k-mesh."]}, "run_times": {"relaxation_and_ground_state": ["The learned potential PET-OMat, first guess at the structure, which DFT may not use (8 atoms): 12 s on 4 vCPUs (AMD EPYC).", "r²SCAN+rVV10 single point, 10 runs (spin-polarised): from 80 s to 6.4 min (both of those: 8 atoms, 72 k-points, light settings) on 4 vCPUs (Intel Xeon), summing to 26 min.", "r²SCAN+rVV10 single point, 14 runs (spin-polarised): from 57 s (16 atoms, 72 k-points, light settings) to 13 min (32 atoms, 36 k-points, light settings) on 16 vCPUs, summing to 71 min.", "r²SCAN+rVV10 relaxation, 10 runs (spin-polarised): from 2.9 min (8 atoms, 98 k-points, 6 steps) to 68 min (32 atoms, 72 k-points, 4 steps) on 16 vCPUs, summing to 2.7 h.", "r²SCAN+rVV10 relaxation, 2 runs (spin-polarised, 6 steps): 21 min (16 atoms, 96 k-points) and 45 min (32 atoms, 24 k-points) on 32 vCPUs (Intel Xeon).", "r²SCAN+rVV10 single point (8 atoms, 98 k-points, light settings): 10 s on 4 vCPUs (Intel Xeon).", "r²SCAN+rVV10 relaxation, with its SCF unconverged, 6 runs (spin-polarised): from 2.4 min (8 atoms, 120 k-points) to 9.1 min (32 atoms, 24 k-points) on 16 vCPUs (Intel Xeon), summing to 30 min.", "r²SCAN+rVV10 single point with band energies, 5 runs (16 atoms, spin-polarised): from 3.8 min (16 k-points, bands at 10 k-points) to 18 min (144 k-points, bands at 56 k-points) on 16 vCPUs (Intel Xeon), summing to 59 min.", "r²SCAN+rVV10+SOC single point with band energies, 2 runs (16 atoms, 16 k-points): 6.8 min (bands at 10 k-points) and 42 min (with a search for the band edges over many further k-points) on 16 vCPUs (Intel Xeon).", "Together these used 136 vCPU-hours."]}}